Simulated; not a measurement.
{"formula": "LiH", "space_group": "Fm-3m", "property": "the optical frequencies, with the atoms that move in each", "method": {"name": "lattice dynamics at Γ, starting from the crystal as relaxed in r²SCAN+D4", "program": "our DFT code", "run_in": "r²SCAN+D4", "as_run": ["Our DFT code calculated the vibrations at Γ from displacements in r²SCAN+D4, for the relaxed crystal."], "in_general": "The harmonic frequencies at the zone centre of the primitive cell are calculated in the ground state's own method and magnetic order, for a metal or an insulator. They leave out the longitudinal shift, anharmonicity and the rest of the zone, so they can't show that a crystal is stable. Against 15 or more crystals' measurements, r²SCAN's and HSE06's highest frequency was typically 2 or 3% off, more if soft. Our DFT code gives the force constants, or VASP the forces on displaced atoms, from which our own scripts take them. The scripts impose the crystal's symmetry and the acoustic sum rule, and find the modes."}, "notes": ["Our DFT code calculated the vibrations at Γ from displacements in r²SCAN+D4, for the relaxed crystal."], "structure": {"cell": {"a": 3.986}, "sites": [["Li", "4a", 0, 0, 0], ["H", "4b", 0.5, 0.5, 0.5]], "relaxed_in": "r²SCAN+D4", "starting_structure": "a measured one, of the deuterated compound, from the Crystallography Open Database"}, "values": {"lowest_optical_vibration_at_Γ_in_cm⁻¹": 609, "highest_vibration_at_Γ_without_the_longitudinal_shift_in_cm⁻¹": 609}, "notes_on_the_results": {"notes": ["Optical vibrations at Γ in cm⁻¹: 609 (×3). Its kinetic energy is 87% H and 13% Li. In a polar crystal these are the transverse frequencies.", "Each element's frequency in cm⁻¹, if one of its atoms moved in every primitive cell, all in step, with the other atoms held, as a root mean square over sites and directions: Li 217 and H 569. That leaves out the forces between an atom and its own copies, the nearest 2.8 Å away, so an atom that moved alone could be far faster. The root mean square of all the frequencies at Γ, with the three acoustic ones as zero, is 431 cm⁻¹."]}, "run_times": {"this_calculation": ["Our DFT code, r²SCAN+D4 finite-difference Γ-point phonons with their ground state (2 atoms, 8×8×8 k-mesh): 3 s on 4 vCPUs (Intel Xeon)."]}}